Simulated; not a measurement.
{"series": "Guests as interstitials at the Σ5 (210)[001] symmetric tilt boundary of TiN (rock salt)", "what_changes": "the guest", "about": "These values are gathered from the members' own records, and the series may have further members that aren't given here. A pair of members is compared in the methods that have both. The methods disagree on it if two put it in opposite orders, each by more than any stated margin, and it's otherwise too close to tell if one is within that margin. Signs are counted likewise. A percentage is null where the mean size is within the margin. Agreement between methods doesn't show that they're right.", "quantities": [{"quantity": "segregation energy, in eV: the guest's lowest form at the boundary less its lowest in the bulk, so negative where it's bound", "methods_and_checks": [{"for": ["H as an interstitial", "O as an interstitial"], "about": "r²SCAN relaxations, from a learned potential's search, with the other methods as single points on those structures, scaled to their own lattices. They're at 0 K, with one guest in a small periodic cell. A guest is kept to its named sort of site, in the bulk too, though it may prefer another. In our tests on 6 cases in conducting compounds, twice the area moved the lowest segregation energy by 0.03 eV on average (3% of the mean size, and at most 0.05 eV), and the change in the work of separation by 0.02 eV on average (2% of the mean size, and at most 0.03 eV). Harder searches on other potentials found a form over 0.05 eV lower, in the bulk or at the boundary, in 1 of 20 random cases, and on the faces in 1 of 20. The wider cells were of NiAl, RuAl and TiN, the searches were in those, ZrN and TaN, and neither had a silicide or an antisite. An added guest in a conducting compound has many forms. Too few measurements could be compared to pass or fail our segregation energies in conducting compounds. Against the only one, a loosely measured free energy in NiAl, r²SCAN bound the guest too strongly, by 438% of the measured size."}, {"for": ["Al as an interstitial", "Cu as an interstitial"], "about": "r²SCAN relaxations, from a learned potential's search, with the other methods as single points on those structures, scaled to their own lattices. They're at 0 K, with one guest in a small periodic cell. A guest is kept to its named sort of site, in the bulk too, though it may prefer another. In our tests on 6 cases in conducting compounds, twice the area moved the lowest segregation energy by 0.03 eV on average (3% of the mean size, and at most 0.05 eV), and the change in the work of separation by 0.02 eV on average (2% of the mean size, and at most 0.03 eV). Harder searches on other potentials found a form over 0.05 eV lower, in the bulk or at the boundary, in 1 of 20 random cases, and on the faces in 1 of 20. The wider cells were of NiAl, RuAl and TiN, the searches were in those, ZrN and TaN, and neither had a silicide or an antisite. An added guest in a conducting compound has many forms. The perfect crystal's energy, from which a segregation energy counts, is corrected to a cell of 432 sites, by r²SCAN's change there, in every method. Too few measurements could be compared to pass or fail our segregation energies in conducting compounds. Against the only one, a loosely measured free energy in NiAl, r²SCAN bound the guest too strongly, by 438% of the measured size."}], "members": [{"member": "H as an interstitial", "r²SCAN": -2.8, "PBEsol": -2.52, "RPBE": -2.5}, {"member": "O as an interstitial", "r²SCAN": -5.43, "PBEsol": -5.21, "RPBE": -5.0}, {"member": "Al as an interstitial", "r²SCAN": -7.36, "PBEsol": -7.56, "RPBE": -6.7}, {"member": "Cu as an interstitial", "r²SCAN": -6.92, "PBEsol": -6.97, "RPBE": -6.43}], "agreement": {"margin": 0.05, "all methods": {"on_each_member's_sign": {"agree": 4, "disagree": 0}, "on_each_pair's_order": {"agree": 6, "disagree": 0}}, "PBEsol against r²SCAN": {"on_each_member's_sign": {"agree": 4, "disagree": 0}, "on_each_pair's_order": {"agree": 6, "disagree": 0}, "mean_difference": 0.0625, "mean_absolute_difference_as_percent_of_the_mean_size": 3.3, "mean_absolute_difference_in_changes_between_members_as_percent_of_their_mean_size": 11.3}, "RPBE against r²SCAN": {"on_each_member's_sign": {"agree": 4, "disagree": 0}, "on_each_pair's_order": {"agree": 6, "disagree": 0}, "mean_difference": 0.47, "mean_absolute_difference_as_percent_of_the_mean_size": 8.4, "mean_absolute_difference_in_changes_between_members_as_percent_of_their_mean_size": 7.5}}}, {"quantity": "change in the ideal work of separation, in eV for each guest, when the boundary is parted into two free faces, with the guest in its lowest form on or just under either face", "methods_and_checks": ["r²SCAN relaxations, from a learned potential's search, with the other methods as single points on those structures, scaled to their own lattices. They're at 0 K, with one guest in a small periodic cell. A guest is kept to its named sort of site, in the bulk too, though it may prefer another. In our tests on 6 cases in conducting compounds, twice the area moved the lowest segregation energy by 0.03 eV on average (3% of the mean size, and at most 0.05 eV), and the change in the work of separation by 0.02 eV on average (2% of the mean size, and at most 0.03 eV). Harder searches on other potentials found a form over 0.05 eV lower, in the bulk or at the boundary, in 1 of 20 random cases, and on the faces in 1 of 20. The wider cells were of NiAl, RuAl and TiN, the searches were in those, ZrN and TaN, and neither had a silicide or an antisite. An added guest in a conducting compound has many forms. Too few measurements could be compared to pass or fail our changes to cohesion in conducting compounds. r²SCAN had the right sign for 0 of 2 guests that mechanical tests find to strengthen NiAl's boundaries, or for 2 of 2 with the guest left where the cut finds it. No other compound was checked."], "members": [{"member": "H as an interstitial", "r²SCAN": -0.44, "PBEsol": -0.37, "RPBE": -0.45}, {"member": "O as an interstitial", "r²SCAN": -1.09, "PBEsol": -1.09, "RPBE": -1.19}, {"member": "Al as an interstitial", "r²SCAN": -1.11, "PBEsol": -0.87, "RPBE": -1.01}, {"member": "Cu as an interstitial", "r²SCAN": 0.32, "PBEsol": 0.34, "RPBE": 0.15}], "agreement": {"margin": 0.05, "all methods": {"on_each_member's_sign": {"agree": 4, "disagree": 0}, "on_each_pair's_order": {"agree": 5, "disagree": 0, "too_close_to_tell": 1}}, "PBEsol against r²SCAN": {"on_each_member's_sign": {"agree": 4, "disagree": 0}, "on_each_pair's_order": {"agree": 5, "disagree": 0, "too_close_to_tell": 1}, "mean_difference": 0.0825, "mean_absolute_difference_as_percent_of_the_mean_size": 11.1, "mean_absolute_difference_in_changes_between_members_as_percent_of_their_mean_size": 15.6}, "RPBE against r²SCAN": {"on_each_member's_sign": {"agree": 4, "disagree": 0}, "on_each_pair's_order": {"agree": 5, "disagree": 0, "too_close_to_tell": 1}, "mean_difference": -0.045, "mean_absolute_difference_as_percent_of_the_mean_size": 12.8, "mean_absolute_difference_in_changes_between_members_as_percent_of_their_mean_size": 18.2}}}]}